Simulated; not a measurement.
{"material": "amorphous P₀.₆Si₀.₄O₂.₃ on GaN", "family": "amorphous insulators on GaN and silicon carbide", "design": {"channel": "GaN", "host": "P", "guest": "Si", "share": 0.4, "nitrogen": 0}, "what": "one periodic stack of amorphous P₀.₆Si₀.₄O₂.₃ and GaN(0001), with two interfaces", "formula": "Ga120H18N120O94P22Si15", "method": "Quenched from the melt with the learned potential PET-MAD, and partly relaxed in r²SCAN with the channel's inner planes held. The barriers use this stack's line-up, HSE06 edges for the channel, and dielectric-dependent PBE0 edges for the vibrating glass. The channel is two mirrored halves, whose backs are capped with hydrogen and face each other across a gap.", "check_against_measurements": {"summary": "Barriers for holes were compared with 18 photoemission values from three groups, mostly of simple oxides on GaN. A change of insulator within one group's values was 0.63 eV off, against 1.03 eV for predicting no change, but among the metal oxides alone it was hardly better than predicting no change. Barriers for electrons failed the same check (1.6 eV off, no better than no change), and oxynitrides, the interface's own dipole and the other properties are unchecked.", "properties": {"barrier for holes": {"bar": "missed, with an error in a change of 0.63 eV, where 0.5 was allowed and predicting no change gives 1.03", "least_change_taken_as_resolved": "0.65 eV"}}, "failed": {"barrier for electrons": "an error in a change of 1.63 eV, against a bar of 0.50 and 1.60 for predicting no change"}}, "known_limit": "Against 12 measured cases on GaN and SiC, ten of this method's conduction edges were within about 0.8 eV, as often high as low. MgO's was about 3 eV too low, and that of an oxide of Al and Ti 1.5 eV too high. So a change in the barrier for electrons between insulators was no better than predicting none.", "caveats": ["By our own rule, a cell is partly crystallised if its cations' strongest Bragg peak is over half a perfect crystal's. Glassy ones have 0.15 to 0.4 of it, and some lie between.", "The hybrid's gaps of these glasses can miss those of real films by about 2 eV either way. Silica's is 9.9 eV against a measured 8.9 (Afanas'ev and Stesmans, 2000), and MgO's barriers on GaN are 2.3 eV for holes and 0.1 for electrons, against a measured 1.2 and 2.8 (Supardan and colleagues, 2019)."], "quench_ps": 13.8, "partly_crystallised": false, "strongest_bragg_peak_of_the_cations": 0.23, "barriers_ev": {"electrons": 3.108, "holes": 3.254}, "r2scan_gap_at_one_k_point_ev": 0.746, "largest_force_left_ev_angstrom": 0.134, "structure_from_learned_potential": {"lattice_angstrom": [[9.567, 5.524, 0.0], [-9.567, 5.524, 0.0], [0.0, 0.0, 49.447]], "sites_fractional": [["Ga", 0.9973, 0.502, 0.5677], ["Ga", 0.1669, 0.835, 0.5653], ["Ga", 0.999, 0.0014, 0.5651], ["Ga", 0.1591, 0.3287, 0.5703], ["Ga", 0.3364, 0.6697, 0.5693], ["Ga", 0.3388, 0.1668, 0.5676], ["Ga", 0.4927, 0.4963, 0.5695], ["Ga", 0.6619, 0.8322, 0.5692], ["Ga", 0.4939, 0.9966, 0.5654], ["Ga", 0.6696, 0.3414, 0.5683], ["Ga", 0.8325, 0.6678, 0.5668], ["Ga", 0.8236, 0.1617, 0.5692], ["N", 0.1687, 0.6667, 0.5554], ["N", 0.3287, 1.0, 0.5522], ["N", 0.1698, 0.169, 0.5554], ["N", 0.3254, 0.496, 0.5559], ["N", 0.4997, 0.8323, 0.5538], ["N", 0.5018, 0.3373, 0.5547], ["N", 0.6618, 0.6634, 0.556], ["N", 0.8293, 0.9984, 0.555], ["N", 0.6616, 0.1695, 0.5548], ["N", 0.8345, 0.5047, 0.5533], ["N", 0.9974, 0.8332, 0.5527], ["N", 0.9931, 0.3299, 0.556], ["Ga", 0.1676, 0.6664, 0.5155], ["Ga", 0.3327, 0.0004, 0.514], ["Ga", 0.1682, 0.1679, 0.5155], ["Ga", 0.3321, 0.4992, 0.5161], ["Ga", 0.4998, 0.8326, 0.515], ["Ga", 0.5009, 0.3344, 0.5155], ["Ga", 0.6655, 0.6658, 0.5159], ["Ga", 0.8317, 0.9995, 0.5154], ["Ga", 0.6663, 0.1678, 0.5154], ["Ga", 0.8334, 0.5006, 0.5147], ["Ga", 0.9995, 0.8329, 0.5142], ["Ga", 0.9991, 0.3325, 0.516], ["N", 0.0, 0.5, 0.502], ["N", 0.1667, 0.8333, 0.502], ["N", 0.0, 0.0, 0.502], ["N", 0.1667, 0.3333, 0.502], ["N", 0.3333, 0.6667, 0.502], ["N", 0.3333, 0.1667, 0.502], ["N", 0.5, 0.5, 0.502], ["N", 0.6667, 0.8333, 0.502], ["N", 0.5, 0.0, 0.502], ["N", 0.6667, 0.3333, 0.502], ["N", 0.8333, 0.6667, 0.502], ["N", 0.8333, 0.1667, 0.502], ["Ga", 0.0, 0.5, 0.4624], ["Ga", 0.1667, 0.8333, 0.4624], ["Ga", 0.0, 0.0, 0.4624], ["Ga", 0.1667, 0.3333, 0.4624], ["Ga", 0.3333, 0.6667, 0.4624], ["Ga", 0.3333, 0.1667, 0.4624], ["Ga", 0.5, 0.5, 0.4624], ["Ga", 0.6667, 0.8333, 0.4624], ["Ga", 0.5, 0.0, 0.4624], ["Ga", 0.6667, 0.3333, 0.4624], ["Ga", 0.8333, 0.6667, 0.4624], ["Ga", 0.8333, 0.1667, 0.4624], ["N", 0.1667, 0.6667, 0.4494], ["N", 0.3333, 1.0, 0.4494], ["N", 0.1667, 0.1667, 0.4494], ["N", 0.3333, 0.5, 0.4494], ["N", 0.5, 0.8333, 0.4494], ["N", 0.5, 0.3333, 0.4494], ["N", 0.6667, 0.6667, 0.4494], ["N", 0.8333, 1.0, 0.4494], ["N", 0.6667, 0.1667, 0.4494], ["N", 0.8333, 0.5, 0.4494], ["N", 0.0, 0.8333, 0.4494], ["N", 1.0, 0.3333, 0.4494], ["Ga", 0.1667, 0.6667, 0.4099], ["Ga", 0.3333, 1.0, 0.4099], ["Ga", 0.1667, 0.1667, 0.4099], ["Ga", 0.3333, 0.5, 0.4099], ["Ga", 0.5, 0.8333, 0.4099], ["Ga", 0.5, 0.3333, 0.4099], ["Ga", 0.6667, 0.6667, 0.4099], ["Ga", 0.8333, 1.0, 0.4099], ["Ga", 0.6667, 0.1667, 0.4099], ["Ga", 0.8333, 0.5, 0.4099], ["Ga", 0.0, 0.8333, 0.4099], ["Ga", 1.0, 0.3333, 0.4099], ["N", 0.0, 0.5, 0.3969], ["N", 0.1667, 0.8333, 0.3969], ["N", 0.0, 0.0, 0.3969], ["N", 0.1667, 0.3333, 0.3969], ["N", 0.3333, 0.6667, 0.3969], ["N", 0.3333, 0.1667, 0.3969], ["N", 0.5, 0.5, 0.3969], ["N", 0.6667, 0.8333, 0.3969], ["N", 0.5, 0.0, 0.3969], ["N", 0.6667, 0.3333, 0.3969], ["N", 0.8333, 0.6667, 0.3969], ["N", 0.8333, 0.1667, 0.3969], ["Ga", 0.0, 0.5, 0.3573], ["Ga", 0.1667, 0.8333, 0.3573], ["Ga", 0.0, 0.0, 0.3573], ["Ga", 0.1667, 0.3333, 0.3573], ["Ga", 0.3333, 0.6667, 0.3573], ["Ga", 0.3333, 0.1667, 0.3573], ["Ga", 0.5, 0.5, 0.3573], ["Ga", 0.6667, 0.8333, 0.3573], ["Ga", 0.5, 0.0, 0.3573], ["Ga", 0.6667, 0.3333, 0.3573], ["Ga", 0.8333, 0.6667, 0.3573], ["Ga", 0.8333, 0.1667, 0.3573], ["N", 0.1667, 0.6667, 0.3444], ["N", 0.3333, 1.0, 0.3444], ["N", 0.1667, 0.1667, 0.3444], ["N", 0.3333, 0.5, 0.3444], ["N", 0.5, 0.8333, 0.3444], ["N", 0.5, 0.3333, 0.3444], ["N", 0.6667, 0.6667, 0.3444], ["N", 0.8333, 1.0, 0.3444], ["N", 0.6667, 0.1667, 0.3444], ["N", 0.8333, 0.5, 0.3444], ["N", 0.0, 0.8333, 0.3444], ["N", 1.0, 0.3333, 0.3444], ["H", 0.3333, 1.0, 0.3238], ["H", 0.1667, 0.1667, 0.3238], ["H", 0.3333, 0.5, 0.3238], ["H", 0.5, 0.8333, 0.3238], ["H", 0.6667, 0.6667, 0.3238], ["H", 0.6667, 0.1667, 0.3238], ["H", 0.8333, 0.5, 0.3238], ["H", 0.0, 0.8333, 0.3238], ["H", 1.0, 0.3333, 0.3238], ["Ga", 0.0013, 0.497, 0.0053], ["Ga", 0.1655, 0.8247, 0.9994], ["Ga", 0.0027, 0.9945, 0.9982], ["Ga", 0.1707, 0.3384, 0.996], ["Ga", 0.3349, 0.6659, 0.0034], ["Ga", 0.338, 0.1637, 0.0002], ["Ga", 0.4938, 0.4878, 0.9983], ["Ga", 0.6609, 0.8225, 0.0014], ["Ga", 0.5012, 0.9979, 0.9985], ["Ga", 0.6665, 0.3407, 0.0019], ["Ga", 0.8278, 0.6568, 0.9997], ["Ga", 0.8342, 0.1646, 0.0012], ["N", 0.1682, 0.6665, 0.0156], ["N", 0.3319, 0.9916, 0.0119], ["N", 0.1664, 0.166, 0.0099], ["N", 0.3323, 0.4971, 0.013], ["N", 0.5016, 0.8348, 0.0139], ["N", 0.4976, 0.3289, 0.0151], ["N", 0.6619, 0.6556, 0.0131], ["N", 0.833, 0.993, 0.0113], ["N", 0.6664, 0.1683, 0.0116], ["N", 0.8368, 0.5004, 0.0153], ["N", 0.0005, 0.8286, 0.012], ["N", 0.0014, 0.3276, 0.0135], ["Ga", 0.1673, 0.6679, 0.0539], ["Ga", 0.3332, 0.9985, 0.0519], ["Ga", 0.1668, 0.1674, 0.051], ["Ga", 0.3331, 0.4984, 0.0521], ["Ga", 0.5003, 0.8341, 0.0529], ["Ga", 0.4996, 0.3335, 0.0532], ["Ga", 0.6655, 0.6637, 0.0522], ["Ga", 0.8337, 0.9985, 0.052], ["Ga", 0.6661, 0.167, 0.052], ["Ga", 0.8334, 0.5006, 0.0537], ["Ga", 0.0004, 0.8326, 0.0518], ["Ga", 0.0013, 0.3321, 0.0528], ["N", 0.0, 0.5, 0.0655], ["N", 0.1667, 0.8333, 0.0655], ["N", 0.0, 0.0, 0.0655], ["N", 0.1667, 0.3333, 0.0655], ["N", 0.3333, 0.6667, 0.0655], ["N", 0.3333, 0.1667, 0.0655], ["N", 0.5, 0.5, 0.0655], ["N", 0.6667, 0.8333, 0.0655], ["N", 0.5, 0.0, 0.0655], ["N", 0.6667, 0.3333, 0.0655], ["N", 0.8333, 0.6667, 0.0655], ["N", 0.8333, 0.1667, 0.0655], ["Ga", 0.0, 0.5, 0.105], ["Ga", 0.1667, 0.8333, 0.105], ["Ga", 0.0, 0.0, 0.105], ["Ga", 0.1667, 0.3333, 0.105], ["Ga", 0.3333, 0.6667, 0.105], ["Ga", 0.3333, 0.1667, 0.105], ["Ga", 0.5, 0.5, 0.105], ["Ga", 0.6667, 0.8333, 0.105], ["Ga", 0.5, 0.0, 0.105], ["Ga", 0.6667, 0.3333, 0.105], ["Ga", 0.8333, 0.6667, 0.105], ["Ga", 0.8333, 0.1667, 0.105], ["N", 0.1667, 0.6667, 0.118], ["N", 0.3333, 1.0, 0.118], ["N", 0.1667, 0.1667, 0.118], ["N", 0.3333, 0.5, 0.118], ["N", 0.5, 0.8333, 0.118], ["N", 0.5, 0.3333, 0.118], ["N", 0.6667, 0.6667, 0.118], ["N", 0.8333, 1.0, 0.118], ["N", 0.6667, 0.1667, 0.118], ["N", 0.8333, 0.5, 0.118], ["N", 0.0, 0.8333, 0.118], ["N", 1.0, 0.3333, 0.118], ["Ga", 0.1667, 0.6667, 0.1576], ["Ga", 0.3333, 1.0, 0.1576], ["Ga", 0.1667, 0.1667, 0.1576], ["Ga", 0.3333, 0.5, 0.1576], ["Ga", 0.5, 0.8333, 0.1576], ["Ga", 0.5, 0.3333, 0.1576], ["Ga", 0.6667, 0.6667, 0.1576], ["Ga", 0.8333, 1.0, 0.1576], ["Ga", 0.6667, 0.1667, 0.1576], ["Ga", 0.8333, 0.5, 0.1576], ["Ga", 0.0, 0.8333, 0.1576], ["Ga", 1.0, 0.3333, 0.1576], ["N", 0.0, 0.5, 0.1705], ["N", 0.1667, 0.8333, 0.1705], ["N", 0.0, 0.0, 0.1705], ["N", 0.1667, 0.3333, 0.1705], ["N", 0.3333, 0.6667, 0.1705], ["N", 0.3333, 0.1667, 0.1705], ["N", 0.5, 0.5, 0.1705], ["N", 0.6667, 0.8333, 0.1705], ["N", 0.5, 0.0, 0.1705], ["N", 0.6667, 0.3333, 0.1705], ["N", 0.8333, 0.6667, 0.1705], ["N", 0.8333, 0.1667, 0.1705], ["Ga", 0.0, 0.5, 0.2101], ["Ga", 0.1667, 0.8333, 0.2101], ["Ga", 0.0, 0.0, 0.2101], ["Ga", 0.1667, 0.3333, 0.2101], ["Ga", 0.3333, 0.6667, 0.2101], ["Ga", 0.3333, 0.1667, 0.2101], ["Ga", 0.5, 0.5, 0.2101], ["Ga", 0.6667, 0.8333, 0.2101], ["Ga", 0.5, 0.0, 0.2101], ["Ga", 0.6667, 0.3333, 0.2101], ["Ga", 0.8333, 0.6667, 0.2101], ["Ga", 0.8333, 0.1667, 0.2101], ["N", 0.1667, 0.6667, 0.223], ["N", 0.3333, 1.0, 0.223], ["N", 0.1667, 0.1667, 0.223], ["N", 0.3333, 0.5, 0.223], ["N", 0.5, 0.8333, 0.223], ["N", 0.5, 0.3333, 0.223], ["N", 0.6667, 0.6667, 0.223], ["N", 0.8333, 1.0, 0.223], ["N", 0.6667, 0.1667, 0.223], ["N", 0.8333, 0.5, 0.223], ["N", 0.0, 0.8333, 0.223], ["N", 1.0, 0.3333, 0.223], ["H", 0.3333, 1.0, 0.2437], ["H", 0.1667, 0.1667, 0.2437], ["H", 0.3333, 0.5, 0.2437], ["H", 0.5, 0.8333, 0.2437], ["H", 0.6667, 0.6667, 0.2437], ["H", 0.6667, 0.1667, 0.2437], ["H", 0.8333, 0.5, 0.2437], ["H", 0.0, 0.8333, 0.2437], ["H", 1.0, 0.3333, 0.2437], ["O", 0.0967, 0.2718, 0.6056], ["O", 0.2908, 0.2683, 0.8779], ["O", 0.4237, 0.9453, 0.5994], ["P", 0.1815, 0.0135, 0.6505], ["O", 0.0495, 0.1081, 0.8993], ["O", 0.4252, 0.0247, 0.7029], ["O", 0.865, 0.7346, 0.7467], ["O", 0.2649, 0.6557, 0.7241], ["Si", 0.107, 0.3994, 0.9315], ["O", 0.177, 0.2692, 0.7411], ["O", 0.2521, 0.1377, 0.8307], ["O", 0.3595, 0.5229, 0.7528], ["P", 0.8822, 0.654, 0.9], ["O", 0.1914, 0.3731, 0.9076], ["Si", 0.2617, 0.9778, 0.7034], ["O", 0.2415, 0.0232, 0.7837], ["O", 0.1299, 0.8422, 0.602], ["O", 0.5945, 0.7487, 0.9675], ["O", 0.864, 0.0588, 0.6986], ["O", 0.0737, 0.7065, 0.8392], ["O", 0.9393, 0.3023, 0.9222], ["O", 0.0245, 0.7213, 0.7856], ["O", 0.5007, 0.6268, 0.6418], ["O", 0.4196, 0.4091, 0.8345], ["O", 0.2721, 0.2177, 0.9265], ["Si", 0.9258, 0.6389, 0.7598], ["O", 0.8635, 0.716, 0.6048], ["P", 0.9069, 0.8381, 0.9446], ["O", 0.3943, 0.1632, 0.9657], ["O", 0.0273, 0.6215, 0.7384], ["O", 0.6869, 0.456, 0.9718], ["P", 0.7254, 0.9437, 0.7124], ["O", 0.1618, 0.7787, 0.9604], ["O", 0.1296, 0.3514, 0.9603], ["O", 0.7978, 0.9188, 0.7389], ["O", 0.3887, 0.1641, 0.6027], ["O", 0.752, 0.0984, 0.603], ["O", 0.2377, 0.0337, 0.7333], ["Si", 0.1415, 0.2642, 0.6356], ["P", 0.0628, 0.5992, 0.8611], ["O", 0.5036, 0.4026, 0.6529], ["P", 0.4821, 0.6557, 0.7674], ["O", 0.1515, 0.3075, 0.8371], ["O", 0.3055, 0.9953, 0.6439], ["P", 0.5396, 0.9684, 0.9317], ["O", 0.2933, 0.6528, 0.9671], ["O", 0.845, 0.3212, 0.6332], ["O", 0.5869, 0.4146, 0.7973], ["Si", 0.9827, 0.7342, 0.8164], ["O", 0.7799, 0.1932, 0.8557], ["P", 0.2497, 0.369, 0.7623], ["O", 0.7413, 0.2971, 0.9467], ["O", 0.0378, 0.8797, 0.6438], ["Si", 0.6966, 0.4175, 0.9408], ["O", 0.963, 0.7928, 0.9192], ["P", 0.6204, 0.7519, 0.937], ["O", 0.8232, 0.6074, 0.8198], ["O", 0.4041, 0.4047, 0.9663], ["Si", 0.0724, 0.2739, 0.8083], ["P", 0.8502, 0.4591, 0.6224], ["O", 0.7966, 0.8306, 0.7865], ["O", 0.6502, 0.0216, 0.7261], ["Si", 0.7258, 0.1577, 0.6305], ["O", 0.699, 0.0867, 0.9214], ["P", 0.8454, 0.307, 0.8366], ["O", 0.4802, 0.3381, 0.7178], ["Si", 0.1408, 0.0458, 0.8077], ["O", 0.4411, 0.4477, 0.6051], ["P", 0.8914, 0.1831, 0.6766], ["O", 0.5466, 0.9831, 0.9626], ["O", 0.6251, 0.7953, 0.6052], ["Si", 0.428, 0.0624, 0.6187], ["P", 0.4945, 0.7464, 0.6238], ["O", 0.4308, 0.9756, 0.9168], ["P", 0.0001, 0.8455, 0.6115], ["O", 0.1898, 0.1426, 0.6391], ["O", 0.2432, 0.8327, 0.7547], ["O", 0.8421, 0.7142, 0.9634], ["O", 0.2797, 0.4053, 0.6445], ["O", 0.0218, 0.2064, 0.6598], ["P", 0.8079, 0.2092, 0.9387], ["O", 0.8127, 0.4888, 0.772], ["O", 0.7886, 0.8661, 0.934], ["Si", 0.461, 0.4402, 0.8033], ["O", 0.7627, 0.096, 0.658], ["O", 0.1544, 0.3888, 0.7841], ["P", 0.7718, 0.7942, 0.7579], ["O", 0.6159, 0.6694, 0.7517], ["O", 0.1685, 0.8086, 0.7058], ["O", 0.4899, 0.5962, 0.796], ["O", 0.0093, 0.6409, 0.8881], ["O", 0.5452, 0.3453, 0.9274], ["O", 0.7462, 0.3364, 0.8185], ["Si", 0.5477, 0.0852, 0.7256], ["P", 0.6272, 0.3778, 0.7158], ["O", 0.8201, 0.5322, 0.9212], ["O", 0.5834, 0.6203, 0.9239], ["O", 0.0585, 0.1262, 0.7981], ["O", 0.8593, 0.5492, 0.6449], ["O", 0.0315, 0.8967, 0.82], ["P", 0.2952, 0.9911, 0.7577], ["O", 0.3399, 0.331, 0.7823], ["P", 0.1797, 0.7179, 0.7289], ["O", 0.4733, 0.7818, 0.7685], ["O", 0.6517, 0.2522, 0.722], ["O", 0.017, 0.5244, 0.9685], ["O", 0.7917, 0.6617, 0.8798], ["O", 0.9967, 0.9762, 0.6025], ["Si", 0.7464, 0.4642, 0.8023], ["O", 0.5735, 0.1405, 0.635], ["O", 0.5506, 0.8332, 0.9242], ["O", 0.1888, 0.5943, 0.8663], ["O", 0.1853, 0.0259, 0.682], ["Si", 0.2768, 0.2796, 0.8459], ["O", 0.9049, 0.3027, 0.6915], ["O", 0.9332, 0.4546, 0.8518], ["Si", 0.4065, 0.288, 0.9467], ["O", 0.1461, 0.5669, 0.9279], ["O", 0.3606, 0.6639, 0.6059], ["P", 0.157, 0.6384, 0.956], ["O", 0.7163, 0.4008, 0.6038], ["O", 0.6311, 0.8171, 0.6982], ["P", 0.4419, 0.4665, 0.6361], ["O", 0.9831, 0.5233, 0.6038], ["O", 0.9376, 0.2921, 0.8139], ["O", 0.8423, 0.1541, 0.9637], ["O", 0.7569, 0.5103, 0.7149], ["O", 0.4972, 0.8502, 0.6427], ["O", 0.015, 0.9687, 0.9592], ["P", 0.1883, 0.2297, 0.9027], ["O", 0.4573, 0.0659, 0.7551]]}, "structure_after_r2scan": {"lattice_angstrom": [[9.567, 5.524, 0.0], [-9.567, 5.524, 0.0], [0.0, 0.0, 49.447]], "sites_fractional": [["Ga", 0.9987, 0.5028, 0.5673], ["Ga", 0.1682, 0.8355, 0.5651], ["Ga", 0.0006, 0.0023, 0.5649], ["Ga", 0.1601, 0.3287, 0.5701], ["Ga", 0.3385, 0.6704, 0.5693], ["Ga", 0.3395, 0.1674, 0.5674], ["Ga", 0.4948, 0.4969, 0.5693], ["Ga", 0.6636, 0.8325, 0.5683], ["Ga", 0.495, 0.9975, 0.5653], ["Ga", 0.6717, 0.3429, 0.5676], ["Ga", 0.8336, 0.669, 0.5663], ["Ga", 0.8238, 0.1614, 0.5688], ["N", 0.1706, 0.6676, 0.5554], ["N", 0.3298, 0.0007, 0.5522], ["N", 0.1706, 0.1696, 0.5553], ["N", 0.3273, 0.4967, 0.5562], ["N", 0.5009, 0.8333, 0.5537], ["N", 0.5028, 0.3374, 0.5547], ["N", 0.6629, 0.6636, 0.5556], ["N", 0.8309, 0.999, 0.5549], ["N", 0.6627, 0.1703, 0.5547], ["N", 0.8365, 0.5064, 0.553], ["N", 0.9989, 0.8342, 0.5526], ["N", 0.9943, 0.3302, 0.5562], ["Ga", 0.1679, 0.6666, 0.5155], ["Ga", 0.3328, 0.0005, 0.514], ["Ga", 0.1683, 0.1681, 0.5154], ["Ga", 0.3322, 0.4993, 0.5162], ["Ga", 0.4999, 0.8328, 0.5149], ["Ga", 0.5009, 0.3344, 0.5154], ["Ga", 0.6657, 0.6657, 0.5156], ["Ga", 0.8321, 0.9996, 0.5152], ["Ga", 0.6663, 0.1677, 0.5153], ["Ga", 0.8337, 0.5009, 0.5145], ["Ga", 0.9996, 0.833, 0.5141], ["Ga", 0.9992, 0.3325, 0.516], ["N", 0.0, 0.5, 0.502], ["N", 0.1667, 0.8333, 0.502], ["N", 0.0, 0.0, 0.502], ["N", 0.1667, 0.3333, 0.502], ["N", 0.3333, 0.6667, 0.502], ["N", 0.3333, 0.1667, 0.502], ["N", 0.5, 0.5, 0.502], ["N", 0.6667, 0.8333, 0.502], ["N", 0.5, 0.0, 0.502], ["N", 0.6667, 0.3333, 0.502], ["N", 0.8333, 0.6667, 0.502], ["N", 0.8333, 0.1667, 0.502], ["Ga", 0.0, 0.5, 0.4624], ["Ga", 0.1667, 0.8333, 0.4624], ["Ga", 0.0, 0.0, 0.4624], ["Ga", 0.1667, 0.3333, 0.4624], ["Ga", 0.3333, 0.6667, 0.4624], ["Ga", 0.3333, 0.1667, 0.4624], ["Ga", 0.5, 0.5, 0.4624], ["Ga", 0.6667, 0.8333, 0.4624], ["Ga", 0.5, 0.0, 0.4624], ["Ga", 0.6667, 0.3333, 0.4624], ["Ga", 0.8333, 0.6667, 0.4624], ["Ga", 0.8333, 0.1667, 0.4624], ["N", 0.1667, 0.6667, 0.4494], ["N", 0.3333, 1.0, 0.4494], ["N", 0.1667, 0.1667, 0.4494], ["N", 0.3333, 0.5, 0.4494], ["N", 0.5, 0.8333, 0.4494], ["N", 0.5, 0.3333, 0.4494], ["N", 0.6667, 0.6667, 0.4494], ["N", 0.8333, 1.0, 0.4494], ["N", 0.6667, 0.1667, 0.4494], ["N", 0.8333, 0.5, 0.4494], ["N", 0.0, 0.8333, 0.4494], ["N", 1.0, 0.3333, 0.4494], ["Ga", 0.1667, 0.6667, 0.4099], ["Ga", 0.3333, 1.0, 0.4099], ["Ga", 0.1667, 0.1667, 0.4099], ["Ga", 0.3333, 0.5, 0.4099], ["Ga", 0.5, 0.8333, 0.4099], ["Ga", 0.5, 0.3333, 0.4099], ["Ga", 0.6667, 0.6667, 0.4099], ["Ga", 0.8333, 1.0, 0.4099], ["Ga", 0.6667, 0.1667, 0.4099], ["Ga", 0.8333, 0.5, 0.4099], ["Ga", 0.0, 0.8333, 0.4099], ["Ga", 1.0, 0.3333, 0.4099], ["N", 0.0, 0.5, 0.3969], ["N", 0.1667, 0.8333, 0.3969], ["N", 0.0, 0.0, 0.3969], ["N", 0.1667, 0.3333, 0.3969], ["N", 0.3333, 0.6667, 0.3969], ["N", 0.3333, 0.1667, 0.3969], ["N", 0.5, 0.5, 0.3969], ["N", 0.6667, 0.8333, 0.3969], ["N", 0.5, 0.0, 0.3969], ["N", 0.6667, 0.3333, 0.3969], ["N", 0.8333, 0.6667, 0.3969], ["N", 0.8333, 0.1667, 0.3969], ["Ga", 0.0, 0.5, 0.3573], ["Ga", 0.1667, 0.8333, 0.3573], ["Ga", 0.0, 0.0, 0.3573], ["Ga", 0.1667, 0.3333, 0.3573], ["Ga", 0.3333, 0.6667, 0.3573], ["Ga", 0.3333, 0.1667, 0.3573], ["Ga", 0.5, 0.5, 0.3573], ["Ga", 0.6667, 0.8333, 0.3573], ["Ga", 0.5, 0.0, 0.3573], ["Ga", 0.6667, 0.3333, 0.3573], ["Ga", 0.8333, 0.6667, 0.3573], ["Ga", 0.8333, 0.1667, 0.3573], ["N", 0.1667, 0.6667, 0.3444], ["N", 0.3333, 1.0, 0.3444], ["N", 0.1667, 0.1667, 0.3444], ["N", 0.3333, 0.5, 0.3444], ["N", 0.5, 0.8333, 0.3444], ["N", 0.5, 0.3333, 0.3444], ["N", 0.6667, 0.6667, 0.3444], ["N", 0.8333, 1.0, 0.3444], ["N", 0.6667, 0.1667, 0.3444], ["N", 0.8333, 0.5, 0.3444], ["N", 0.0, 0.8333, 0.3444], ["N", 1.0, 0.3333, 0.3444], ["H", 0.3333, 1.0, 0.3238], ["H", 0.1667, 0.1667, 0.3238], ["H", 0.3333, 0.5, 0.3238], ["H", 0.5, 0.8333, 0.3238], ["H", 0.6667, 0.6667, 0.3238], ["H", 0.6667, 0.1667, 0.3238], ["H", 0.8333, 0.5, 0.3238], ["H", 0.0, 0.8333, 0.3238], ["H", 1.0, 0.3333, 0.3238], ["Ga", 0.0002, 0.4981, 0.0045], ["Ga", 0.1676, 0.8262, 0.999], ["Ga", 0.005, 0.9983, 0.9987], ["Ga", 0.1703, 0.3391, 0.9969], ["Ga", 0.3351, 0.6666, 0.0033], ["Ga", 0.3422, 0.1665, 0.9999], ["Ga", 0.494, 0.4909, 0.9988], ["Ga", 0.6602, 0.8234, 0.0009], ["Ga", 0.5037, 0.9997, 0.9988], ["Ga", 0.6688, 0.3407, 0.0002], ["Ga", 0.8329, 0.6636, 0.0006], ["Ga", 0.8336, 0.1695, 0.001], ["N", 0.168, 0.6672, 0.0153], ["N", 0.3335, 0.9931, 0.0116], ["N", 0.1698, 0.1683, 0.0101], ["N", 0.333, 0.4985, 0.0132], ["N", 0.502, 0.8351, 0.0138], ["N", 0.5026, 0.3328, 0.0145], ["N", 0.6643, 0.6586, 0.013], ["N", 0.8332, 0.9969, 0.0101], ["N", 0.6659, 0.1693, 0.0122], ["N", 0.8361, 0.5024, 0.0147], ["N", 0.0041, 0.8328, 0.0122], ["N", 0.0022, 0.33, 0.0137], ["Ga", 0.1671, 0.6678, 0.0538], ["Ga", 0.3334, 0.9986, 0.0519], ["Ga", 0.1676, 0.1679, 0.0512], ["Ga", 0.3332, 0.4988, 0.0524], ["Ga", 0.5002, 0.8342, 0.053], ["Ga", 0.5007, 0.334, 0.0529], ["Ga", 0.6656, 0.6641, 0.0524], ["Ga", 0.8335, 0.9994, 0.0519], ["Ga", 0.6657, 0.1674, 0.0522], ["Ga", 0.8329, 0.5004, 0.0534], ["Ga", 0.0011, 0.833, 0.0522], ["Ga", 0.0014, 0.3327, 0.0528], ["N", 0.0, 0.5, 0.0655], ["N", 0.1667, 0.8333, 0.0655], ["N", 0.0, 0.0, 0.0655], ["N", 0.1667, 0.3333, 0.0655], ["N", 0.3333, 0.6667, 0.0655], ["N", 0.3333, 0.1667, 0.0655], ["N", 0.5, 0.5, 0.0655], ["N", 0.6667, 0.8333, 0.0655], ["N", 0.5, 0.0, 0.0655], ["N", 0.6667, 0.3333, 0.0655], ["N", 0.8333, 0.6667, 0.0655], ["N", 0.8333, 0.1667, 0.0655], ["Ga", 0.0, 0.5, 0.105], ["Ga", 0.1667, 0.8333, 0.105], ["Ga", 0.0, 0.0, 0.105], ["Ga", 0.1667, 0.3333, 0.105], ["Ga", 0.3333, 0.6667, 0.105], ["Ga", 0.3333, 0.1667, 0.105], ["Ga", 0.5, 0.5, 0.105], ["Ga", 0.6667, 0.8333, 0.105], ["Ga", 0.5, 0.0, 0.105], ["Ga", 0.6667, 0.3333, 0.105], ["Ga", 0.8333, 0.6667, 0.105], ["Ga", 0.8333, 0.1667, 0.105], ["N", 0.1667, 0.6667, 0.118], ["N", 0.3333, 1.0, 0.118], ["N", 0.1667, 0.1667, 0.118], ["N", 0.3333, 0.5, 0.118], ["N", 0.5, 0.8333, 0.118], ["N", 0.5, 0.3333, 0.118], ["N", 0.6667, 0.6667, 0.118], ["N", 0.8333, 1.0, 0.118], ["N", 0.6667, 0.1667, 0.118], ["N", 0.8333, 0.5, 0.118], ["N", 0.0, 0.8333, 0.118], ["N", 1.0, 0.3333, 0.118], ["Ga", 0.1667, 0.6667, 0.1576], ["Ga", 0.3333, 1.0, 0.1576], ["Ga", 0.1667, 0.1667, 0.1576], ["Ga", 0.3333, 0.5, 0.1576], ["Ga", 0.5, 0.8333, 0.1576], ["Ga", 0.5, 0.3333, 0.1576], ["Ga", 0.6667, 0.6667, 0.1576], ["Ga", 0.8333, 1.0, 0.1576], ["Ga", 0.6667, 0.1667, 0.1576], ["Ga", 0.8333, 0.5, 0.1576], ["Ga", 0.0, 0.8333, 0.1576], ["Ga", 1.0, 0.3333, 0.1576], ["N", 0.0, 0.5, 0.1705], ["N", 0.1667, 0.8333, 0.1705], ["N", 0.0, 0.0, 0.1705], ["N", 0.1667, 0.3333, 0.1705], ["N", 0.3333, 0.6667, 0.1705], ["N", 0.3333, 0.1667, 0.1705], ["N", 0.5, 0.5, 0.1705], ["N", 0.6667, 0.8333, 0.1705], ["N", 0.5, 0.0, 0.1705], ["N", 0.6667, 0.3333, 0.1705], ["N", 0.8333, 0.6667, 0.1705], ["N", 0.8333, 0.1667, 0.1705], ["Ga", 0.0, 0.5, 0.2101], ["Ga", 0.1667, 0.8333, 0.2101], ["Ga", 0.0, 0.0, 0.2101], ["Ga", 0.1667, 0.3333, 0.2101], ["Ga", 0.3333, 0.6667, 0.2101], ["Ga", 0.3333, 0.1667, 0.2101], ["Ga", 0.5, 0.5, 0.2101], ["Ga", 0.6667, 0.8333, 0.2101], ["Ga", 0.5, 0.0, 0.2101], ["Ga", 0.6667, 0.3333, 0.2101], ["Ga", 0.8333, 0.6667, 0.2101], ["Ga", 0.8333, 0.1667, 0.2101], ["N", 0.1667, 0.6667, 0.223], ["N", 0.3333, 1.0, 0.223], ["N", 0.1667, 0.1667, 0.223], ["N", 0.3333, 0.5, 0.223], ["N", 0.5, 0.8333, 0.223], ["N", 0.5, 0.3333, 0.223], ["N", 0.6667, 0.6667, 0.223], ["N", 0.8333, 1.0, 0.223], ["N", 0.6667, 0.1667, 0.223], ["N", 0.8333, 0.5, 0.223], ["N", 0.0, 0.8333, 0.223], ["N", 1.0, 0.3333, 0.223], ["H", 0.3333, 1.0, 0.2437], ["H", 0.1667, 0.1667, 0.2437], ["H", 0.3333, 0.5, 0.2437], ["H", 0.5, 0.8333, 0.2437], ["H", 0.6667, 0.6667, 0.2437], ["H", 0.6667, 0.1667, 0.2437], ["H", 0.8333, 0.5, 0.2437], ["H", 0.0, 0.8333, 0.2437], ["H", 1.0, 0.3333, 0.2437], ["O", 0.1051, 0.2743, 0.606], ["O", 0.3402, 0.2962, 0.8814], ["O", 0.4262, 0.9503, 0.5994], ["P", 0.1808, 0.0107, 0.6514], ["O", 0.0831, 0.1291, 0.8923], ["O", 0.4608, 0.1103, 0.7014], ["O", 0.8928, 0.819, 0.7482], ["O", 0.2315, 0.6422, 0.7378], ["Si", 0.1225, 0.4022, 0.9316], ["O", 0.2102, 0.3161, 0.7467], ["O", 0.2941, 0.1663, 0.8333], ["O", 0.3944, 0.5666, 0.7606], ["P", 0.8929, 0.6808, 0.8982], ["O", 0.2162, 0.3856, 0.9083], ["Si", 0.2946, 0.0086, 0.7036], ["O", 0.266, 0.0654, 0.784], ["O", 0.1323, 0.8433, 0.602], ["O", 0.5926, 0.7418, 0.9672], ["O", 0.8697, 0.0879, 0.6999], ["O", 0.0799, 0.7161, 0.838], ["O", 0.9608, 0.2916, 0.9206], ["O", 0.0497, 0.7719, 0.7847], ["O", 0.5093, 0.6316, 0.6419], ["O", 0.4792, 0.4318, 0.8382], ["O", 0.2709, 0.2146, 0.9284], ["Si", 0.9529, 0.7173, 0.7575], ["O", 0.866, 0.7185, 0.6044], ["P", 0.9072, 0.8395, 0.9455], ["O", 0.405, 0.1697, 0.9657], ["O", 0.0588, 0.7321, 0.7337], ["O", 0.7072, 0.4293, 0.9669], ["P", 0.7335, 0.0003, 0.717], ["O", 0.1643, 0.7793, 0.9598], ["O", 0.1383, 0.3533, 0.9608], ["O", 0.8057, 0.9885, 0.7447], ["O", 0.3818, 0.1636, 0.603], ["O", 0.7518, 0.0988, 0.6027], ["O", 0.2484, 0.0485, 0.7332], ["Si", 0.1475, 0.2701, 0.6363], ["P", 0.0663, 0.6141, 0.8613], ["O", 0.5112, 0.4083, 0.6538], ["P", 0.5136, 0.6963, 0.7763], ["O", 0.2143, 0.3514, 0.8412], ["O", 0.3077, 0.9983, 0.6442], ["P", 0.5567, 0.9752, 0.9323], ["O", 0.2966, 0.655, 0.9669], ["O", 0.8473, 0.3226, 0.6319], ["O", 0.6206, 0.428, 0.7967], ["Si", 0.0052, 0.7695, 0.8162], ["O", 0.7308, 0.2308, 0.8437], ["P", 0.281, 0.4116, 0.7686], ["O", 0.7491, 0.3065, 0.9257], ["O", 0.0387, 0.8788, 0.6438], ["Si", 0.6992, 0.4176, 0.9348], ["O", 0.9722, 0.8085, 0.9199], ["P", 0.6192, 0.7492, 0.9368], ["O", 0.8413, 0.6492, 0.8162], ["O", 0.4189, 0.4144, 0.9657], ["Si", 0.1137, 0.3106, 0.8152], ["P", 0.8511, 0.4607, 0.6218], ["O", 0.8302, 0.902, 0.7908], ["O", 0.6796, 0.1038, 0.7269], ["Si", 0.726, 0.1592, 0.63], ["O", 0.7234, 0.0754, 0.9238], ["P", 0.8598, 0.3443, 0.8333], ["O", 0.4946, 0.4083, 0.7221], ["Si", 0.1761, 0.0813, 0.8109], ["O", 0.4528, 0.4531, 0.6056], ["P", 0.8959, 0.204, 0.6759], ["O", 0.5577, 0.9841, 0.9633], ["O", 0.6324, 0.795, 0.6044], ["Si", 0.4286, 0.0667, 0.6186], ["P", 0.5052, 0.7512, 0.6234], ["O", 0.4624, 0.0023, 0.9166], ["P", 0.0028, 0.8469, 0.6113], ["O", 0.1867, 0.1424, 0.6421], ["O", 0.2907, 0.8798, 0.7581], ["O", 0.8441, 0.7122, 0.9636], ["O", 0.2883, 0.4098, 0.6445], ["O", 0.0289, 0.2258, 0.6604], ["P", 0.8189, 0.2248, 0.9349], ["O", 0.8329, 0.5608, 0.7654], ["O", 0.7873, 0.864, 0.9345], ["Si", 0.5066, 0.4669, 0.8067], ["O", 0.7695, 0.1053, 0.6578], ["O", 0.1836, 0.4262, 0.7907], ["P", 0.7962, 0.8665, 0.7625], ["O", 0.6445, 0.7338, 0.7571], ["O", 0.272, 0.8517, 0.7076], ["O", 0.5434, 0.6273, 0.8015], ["O", 0.0218, 0.6654, 0.888], ["O", 0.5412, 0.3509, 0.925], ["O", 0.8516, 0.4176, 0.8065], ["Si", 0.5778, 0.1677, 0.7251], ["P", 0.6408, 0.4548, 0.7163], ["O", 0.8109, 0.5545, 0.9173], ["O", 0.5828, 0.6221, 0.9221], ["O", 0.095, 0.1644, 0.8033], ["O", 0.8588, 0.5492, 0.6444], ["O", 0.0668, 0.9312, 0.8229], ["P", 0.322, 0.0337, 0.7585], ["O", 0.3707, 0.3687, 0.7877], ["P", 0.2124, 0.76, 0.7336], ["O", 0.4898, 0.8111, 0.7819], ["O", 0.6765, 0.3356, 0.7224], ["O", 0.0195, 0.5254, 0.9678], ["O", 0.8206, 0.7067, 0.8766], ["O", 0.0022, 0.9791, 0.6025], ["Si", 0.7868, 0.5135, 0.7966], ["O", 0.5752, 0.1457, 0.6347], ["O", 0.5502, 0.8322, 0.9242], ["O", 0.1886, 0.6012, 0.8654], ["O", 0.1833, 0.0112, 0.6831], ["Si", 0.3307, 0.3096, 0.8492], ["O", 0.9027, 0.3246, 0.6891], ["O", 0.9267, 0.4705, 0.8547], ["Si", 0.4137, 0.2928, 0.9467], ["O", 0.1507, 0.5663, 0.9277], ["O", 0.3694, 0.6701, 0.606], ["P", 0.1597, 0.6388, 0.9558], ["O", 0.7177, 0.402, 0.6031], ["O", 0.6223, 0.8679, 0.7073], ["P", 0.4503, 0.4712, 0.6364], ["O", 0.9841, 0.5264, 0.6033], ["O", 0.9735, 0.3071, 0.8252], ["O", 0.8345, 0.2205, 0.9649], ["O", 0.7632, 0.5887, 0.7106], ["O", 0.5152, 0.8593, 0.642], ["O", 0.012, 0.972, 0.96], ["P", 0.2151, 0.2442, 0.902], ["O", 0.4817, 0.1296, 0.7544]]}, "definitions": "The barrier for holes is the channel's valence edge less the insulator's, and that for electrons is the insulator's conduction edge less the channel's. By our own rule, the glass's valence edge passes over one filled level for every 20 anions, which in oxides usually puts it 0.2 to 0.7 eV under the highest, and with nitrogen can put it further. Its conduction edge passes over up to as many empty levels that are spread over fewer than ten atoms.", "run_times": ["r²SCAN and HSE06 on the channel's crystal (4 atoms): 11 s on 16 vCPUs (Intel Xeon).", "melt, quench and vibrations of the glass with PET-MAD, 6 runs (109 atoms): 1,825 to 2,871 s each on 4 vCPUs (AMD EPYC).", "r²SCAN relaxation of the glass in the DFT code, 5 runs (109 atoms): 256 to 738 s each on 16 vCPUs (Intel Xeon).", "levels of the glass in the DFT code, once with HSE06 and twice with dielectric-dependent PBE0, 5 runs (109 atoms): 315 to 502 s each on 16 vCPUs (Intel Xeon).", "r²SCAN relaxation of the glass in the DFT code, with no result: 1,311 s on 16 vCPUs (Intel Xeon).", "melt and quench of the insulator on the channel with PET-MAD, 10 runs (299 atoms): 654 to 2,004 s each on 16 vCPUs (AMD EPYC, Intel Xeon).", "r²SCAN relaxation of the stack in the DFT code, 10 runs (389 atoms): 592 to 1,245 s each on 16 vCPUs (Intel Xeon)."]}